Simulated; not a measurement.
{"stack_from_the_bottom_up": "Mo(001) | about 28 O atoms per nm² | Mo(001)", "subject": "The electrical resistance and the adhesion of a join that holds foreign atoms, such as an etch, a precursor or the air leaves, as at the floor of a via in a chip's wiring.", "series": ["Conductors on both sides of about 28 O atoms per nm² (what changes is the conductor)", "O between two crystals of Mo(001) (what changes is its amount)"], "method": {"structure": "Plane-wave PAW r²SCAN in our DFT code, at 0 K, with a smooth cutoff centred on 540 eV and no spin–orbit coupling. The slab has 108 atoms and 60 Å², with vacuum beyond it and a dipole correction. Its crystals share one plane lattice, at which each bulk was relaxed along the normal. Each lead's outer planes keep that bulk's spacing, and the upper ones move as one block. The rest was relaxed with 12 k-points in the plane and 0.2 eV of Gaussian smearing, with spin. The candidate forms were ranked without spin, and only the lowest few were tried with it.", "search": "The learned potentials PET-MAD-XS and PET-MAD proposed forms, in 2,340 relaxations and short anneals. Those varied each crystal's translation and twin, the foreign atoms' places, and the number of each lead's atoms at its face (by whole formula units), which come from or go to its bulk. The first, independent searches ended 0.00, 0.02, 0.04 and 0.11 J/m² over PET-MAD's lowest, and others went on from their forms, so a lower one may well exist. r²SCAN relaxed 12 forms, and the lowest that kept both leads' crystals whole is given. The faces, their orientation and the repeat were chosen, and the foreign atoms were kept at the join and from forming a gas's molecules, so their loss wasn't tried.", "resistance": "Landauer transmission at zero bias between two semi-infinite perfect crystals, from plane-wave PAW DFT in our DFT code, in r²SCAN, PBEsol and LDA, all on one structure. The junction's potential comes from a slab of 192 atoms, with about 15 Å or more of each crystal, k-points that span 38 Å or more, a Gaussian smearing of 0.1 eV and no search for lower electronic states. Each crystal's potential comes from a bulk run of its own. The plane waves fade out smoothly around 540 eV in r²SCAN, 510 eV in PBEsol and 540 eV in LDA. The conductance per area, G, is averaged over the electrons' energies at 300 K, with the atoms at rest, and is summed over 86 inequivalent k-points in r²SCAN, on a fixed mesh of 14×12. With G₁ and G₂ the perfect crystals' ballistic conductances, the specific resistance is 1/G − (1/G₁ + 1/G₂)/2, a formula that takes the arriving electrons' directions to be randomised. G is both spins' sum, as if they mixed freely in the crystals. 1 fΩ m² is 10⁻¹⁵ Ω m².", "adhesion": "The work of separation is the least that was found for a cut at the join, with the foreign atoms free to take any place on either face, so a fast crack may need more. The leads' atoms only relax after each such move, though that can rebuild a face. None comes from or goes to the bulk on parting, so the faces keep any vacancies of the join. The potentials relaxed 697 partings, and r²SCAN their best 6. Those came from two independent searches, whose works agreed within 0.01 J/m². They tried other places for the foreign atoms only in cuts that ran among them or within about a plane of the nearest, though then from any depth, and only relaxed the other cuts. Each half keeps the stack's plane lattice, and was shaken and relaxed by r²SCAN, with no other search for reconstructions. The energies are single points with 30 k-points and 0.15 eV of smearing, extrapolated to none, each with a search for lower electronic states, which tries other magnetic orders in r²SCAN only. PBEsol and RPBE use r²SCAN's structures, scaled evenly to their own mean volume of the two leads."}, "checks_and_errors": {"resistance": "This method missed its lab check. On sharp joins of 27 pairs of elemental metals, the main method differed from the resistances measured in cold, mostly sputtered multilayers by a factor of 1.8 on average, with 16 too high, and several off by over threefold. A magnet counted by a quarter of the sum of its two spins' resistances. Without the 4 pairs that mix most in those samples the mean factor was 1.6. Where two pairs' measurements differ by over 75%, it ordered them rightly 83% of the time. Through a layer of h-BN it was many orders of magnitude under the one measurement, whose transferred sheet may not have been in clean contact. We found no usable measurement for a conducting liner, a residue or a compound's join. As a second code, SIESTA with TBtrans repeated 88 of our smaller junctions in PBEsol, on the same structures and by the same formula. Of those, 53 had a liner or residue, and 81 were drawn at random. It gave no result on 2 more. It hadn't finished 2 more. Our DFT code's whole resistance differed from SIESTA's by a median 1.9%, and by at most 17%.", "adhesion": "Works of adhesion missed our lab check, on 12 similar pairs, nearly all with Cu. Clean cells at 0 K differed from the measurements, most of which were made hot, by 99% of their size on average (10 too high).", "our_tests_of_these_stacks": "In 12 stacks, longer leads with refined k-points moved the resistance by under 4%, but by 9% through graphene. In eight, denser k-points moved the work by under 1%. The structure is far less sure. Nearly tied forms have differed twofold in resistance. In ten such joins a repeat of 1.6 to 2 times the area, with nearly the same amount, changed the resistance by a median 11% and by up to 33%. It changed the work by a median 11% and by up to 43%, except that the weakest join's doubled. Those changes include any misses of the searches. In 12 drawn at random, a search of twice the effort from another seed ended over 0.01 J/m² lower twice and higher twice, by up to 0.09 J/m² (about 4% of a typical work). ", "limits": "A join with foreign atoms is in the lowest form that was found with the conductors' faces free to rearrange, and not as a process would leave it. Leads of one conductor are aligned or twinned, so their clean join has no ordinary grain boundary and little or no resistance, whereas two conductors' has its own. The repeat is too small for wide islands. Semilocal functionals can make an oxide or a halide conduct too well."}, "layers_in_r²SCAN": {"lower Mo": {"crystal": "bcc", "surface_cells": 6, "principal_strains_in_the_plane_percent": [0.0, 0.0], "strain_along_the_normal_percent": 0.0}, "O": {"atoms": {"O": 17}, "atoms_per_nm2": 28.5, "range_of_their_heights_A": 5.33}, "upper Mo": {"crystal": "bcc", "surface_cells": 6, "principal_strains_in_the_plane_percent": [0.0, 0.0], "strain_along_the_normal_percent": 0.0, "least_angle_between_its_closest_rows_and_those_of_the_crystal_below_deg": 0}, "the_conductor's_atoms_at_the_join_beyond_two_perfect_faces": 7}, "resistance": {"by_method": {"r²SCAN": {"specific_resistance_fOhm_m2": 10.6, "conductance_per_fOhm_m2": 0.08773, "perfect_crystal's_ballistic_conductance_per_fOhm_m2": 1.24, "percent_of_channels_reflected": 92.9, "specific_resistance_by_spin_fOhm_m2": {"up": 22.4, "down": 20.2}, "change_in_the_resistance_on_every_other_k_point_percent": -3.6}, "PBEsol": {"specific_resistance_fOhm_m2": 7.39, "conductance_per_fOhm_m2": 0.1223, "perfect_crystal's_ballistic_conductance_per_fOhm_m2": 1.27, "percent_of_channels_reflected": 90.4, "specific_resistance_by_spin_fOhm_m2": {"up": 15.4, "down": 14.2}, "change_in_the_resistance_on_every_other_k_point_percent": -2.6}, "LDA": {"specific_resistance_fOhm_m2": 6.88, "conductance_per_fOhm_m2": 0.1305, "perfect_crystal's_ballistic_conductance_per_fOhm_m2": 1.29, "percent_of_channels_reflected": 89.8, "specific_resistance_by_spin_fOhm_m2": {"up": 13.7, "down": 13.7}, "change_in_the_resistance_on_every_other_k_point_percent": -0.8}}, "range_across_methods_as_percent_of_their_mean": 44.7, "what_it_adds_to_a_via_of_10_by_10_nm_in_r²SCAN_ohm": 106, "spin": "r²SCAN's resistance is with spin, and with moments of up to 0.8 μB at or near the join. Without spin the same structure has 8.92 fΩ m² (16% less). PBEsol kept moments too, so the value without spin needn't be the truer one.", "r²SCAN_without_spin": {"specific_resistance_fOhm_m2": 8.92, "conductance_per_fOhm_m2": 0.1029, "perfect_crystal's_ballistic_conductance_per_fOhm_m2": 1.24, "percent_of_channels_reflected": 91.7, "change_in_the_resistance_on_every_other_k_point_percent": -2.8}}, "adhesion": {"the weakest cut": {"work_of_separation_J_m2": {"r²SCAN": 1.59, "PBEsol": 1.49, "RPBE": 0.74}, "O_atoms_on_each_half": {"lower": 8, "upper": 9}, "outer_layers_of_each_relaxed_half_ending_at_its_face": {"lower": "6 Mo + 2 O / 5 O + 4 Mo / 1 O", "upper": "6 Mo / 6 Mo + 3 O / 6 O + 3 Mo"}, "work_functions_of_the_parted_faces_in_r²SCAN_eV": {"lower half": 4.53, "upper half": 4.27}}}, "other_low_forms": [{"r²SCAN_energy_over_the_given_form_J_m2": 0.033, "r²SCAN_specific_resistance_fOhm_m2": 13.3}, {"r²SCAN_energy_over_the_given_form_J_m2": 0.058, "the_conductor's_atoms_at_the_join_beyond_two_perfect_faces": 0, "r²SCAN_specific_resistance_fOhm_m2": 12.2, "spin": "Unlike the given form's, its transmission has no moments."}], "with_copper_for_comparison": {"Cu(111) | about 28 O atoms per nm² | Cu(111)": {"specific_resistance_fOhm_m2": {"r²SCAN": 71.8, "PBEsol": 53.6, "LAK": 84.1}, "work_of_separation_J_m2": {"r²SCAN": 1.22, "PBEsol": 1.03, "RPBE": 0.43}, "notes": ["On parting, 21 Cu of the leads moved by over 1 Å (up to 3.6), and the work includes whatever that rebuilding gains."]}}, "bonds_and_charges_in_r²SCAN": {"O": {"its_atoms": {"O": {"atoms": 17, "mean_bader_charge_e": -1.15, "mean_hirshfeld_moment_muB": 0.0}}, "their_neighbours": {"O-O": {"shortest_A": 2.53}, "O-Mo": {"shortest_A": 1.97, "within_2.53_A": {"for_each_atom": 4.1, "mean_A": 2.14}}}, "the_leads'_atoms_within_its_range_of_heights": {"Mo": {"atoms": 7, "mean_bader_charge_e": 1.36, "mean_hirshfeld_moment_muB": -0.22}}, "the_leads'_atoms_that_it_touches_beyond_that_range": {"Mo": {"atoms": 17, "mean_bader_charge_e": 0.54, "mean_hirshfeld_moment_muB": 0.05}}}, "the leads' deeper relaxed planes": {"lower Mo": {"Mo": {"atoms": 16, "mean_bader_charge_e": 0.03, "mean_hirshfeld_moment_muB": -0.02}}, "upper Mo": {"Mo": {"atoms": 15, "mean_bader_charge_e": 0.03, "mean_hirshfeld_moment_muB": -0.01}}}, "net_bader_charge_e_per_nm2": {"O": -32.8}}, "notes": ["From the bottom up, the repeat's layers of atoms around the O are 6 Mo / 6 Mo / 6 Mo + 2 O / 6 O + 4 Mo / 6 O + 3 Mo / 6 Mo + 3 O / 6 Mo / 6 Mo, with 1.6, 1.7, 1.8, 2.1, 1.8, 1.8 and 1.6 Å between their mean heights. One plane there is crossed by no bond of under 3.14 Å between the leads' atoms.", "In LDA: some or all of the moments that the run started with faded.", "The largest moment between the leads is 0.8 μB in r²SCAN, 0.5 μB in PBEsol and 0.0 μB in LDA.", "r²SCAN found moments of up to 1.1 μB in the stack, 1.1 μB in the lower half and 1.1 μB in the upper half, counting the slab's far faces.", "PBEsol found moments of up to 0.4 μB in the stack and 0.5 μB in the upper half, counting the slab's far faces.", "RPBE found moments of up to 0.7 μB in the stack and 0.7 μB in the upper half, counting the slab's far faces."], "structure": {"about": "The relaxed slab. Its first 18 atoms and its next 18 are perfect crystal, which the lower and the upper lead continue.", "cell_A": [[7.0454, 0.0, 0.0], [2.8182, 8.4545, 0.0], [0.0, 0.0, 39.0]], "atoms_A": [["Mo", 3.523, 3.523, 9.651], ["Mo", 6.341, 4.932, 9.651], ["Mo", 2.114, 6.341, 9.651], ["Mo", 4.932, 7.75, 9.651], ["Mo", 4.932, 0.705, 9.651], ["Mo", 0.705, 2.114, 9.651], ["Mo", 1.409, 4.227, 8.075], ["Mo", 4.227, 5.636, 8.075], ["Mo", 7.045, 7.045, 8.075], ["Mo", 0.0, 0.0, 8.075], ["Mo", 2.818, 1.409, 8.075], ["Mo", 5.636, 2.818, 8.075], ["Mo", 6.341, 4.932, 6.5], ["Mo", 2.114, 6.341, 6.5], ["Mo", 4.932, 7.75, 6.5], ["Mo", 4.932, 0.705, 6.5], ["Mo", 0.705, 2.114, 6.5], ["Mo", 3.523, 3.523, 6.5], ["Mo", 5.655, 2.909, 28.285], ["Mo", 2.837, 1.5, 28.285], ["Mo", 7.064, 0.091, 28.285], ["Mo", 7.064, 7.136, 28.285], ["Mo", 4.246, 5.727, 28.285], ["Mo", 8.473, 4.318, 28.285], ["Mo", 3.541, 3.613, 29.86], ["Mo", 7.769, 2.204, 29.86], ["Mo", 4.95, 0.795, 29.86], ["Mo", 4.95, 7.841, 29.86], ["Mo", 9.178, 6.431, 29.86], ["Mo", 6.36, 5.022, 29.86], ["Mo", 8.473, 4.318, 31.436], ["Mo", 5.655, 2.909, 31.436], ["Mo", 2.837, 1.5, 31.436], ["Mo", 7.064, 0.091, 31.436], ["Mo", 7.064, 7.136, 31.436], ["Mo", 4.246, 5.727, 31.436], ["Mo", 4.963, 0.708, 15.957], ["Mo", 0.711, 2.132, 15.992], ["Mo", 3.494, 3.623, 16.038], ["Mo", 6.227, 4.909, 16.018], ["Mo", 2.136, 6.317, 15.99], ["Mo", 4.952, 7.717, 16.089], ["Mo", 2.817, 1.411, 14.428], ["Mo", 5.625, 2.814, 14.465], ["Mo", 8.439, 4.219, 14.255], ["Mo", 4.236, 5.639, 14.413], ["Mo", 7.047, 7.044, 14.246], ["Mo", 0.022, -0.001, 14.442], ["Mo", 0.703, 2.106, 12.799], ["Mo", 3.521, 3.516, 12.831], ["Mo", 6.332, 4.931, 12.791], ["Mo", 2.116, 6.344, 12.789], ["Mo", 4.926, 7.759, 12.836], ["Mo", 4.928, 0.705, 12.802], ["Mo", 5.641, 2.813, 11.232], ["Mo", 1.409, 4.224, 11.194], ["Mo", 4.228, 5.637, 11.223], ["Mo", 7.048, 7.044, 11.186], ["Mo", -0.003, 0.0, 11.224], ["Mo", 2.818, 1.405, 11.229], ["Mo", 0.043, 0.076, 21.88], ["Mo", 7.003, 7.041, 21.897], ["Mo", 4.31, 5.748, 21.842], ["Mo", 8.36, 4.301, 21.882], ["Mo", 5.706, 2.957, 21.868], ["Mo", 2.84, 1.517, 21.891], ["Mo", 4.959, 0.797, 23.671], ["Mo", 4.956, 7.838, 23.439], ["Mo", 2.145, 6.428, 23.662], ["Mo", 6.356, 5.023, 23.478], ["Mo", 3.542, 3.625, 23.66], ["Mo", 7.771, 2.209, 23.444], ["Mo", 2.834, 1.497, 25.118], ["Mo", 0.027, 0.094, 25.117], ["Mo", 7.067, 7.138, 25.132], ["Mo", 4.249, 5.731, 25.124], ["Mo", 8.471, 4.315, 25.13], ["Mo", 5.654, 2.907, 25.123], ["Mo", 7.772, 2.203, 26.704], ["Mo", 4.953, 0.796, 26.743], ["Mo", 4.951, 7.843, 26.704], ["Mo", 9.18, 6.433, 26.738], ["Mo", 6.36, 5.023, 26.709], ["Mo", 3.542, 3.614, 26.74], ["O", 2.812, 1.515, 19.866], ["Mo", 4.075, 5.765, 17.678], ["Mo", 5.508, 2.753, 17.747], ["O", 6.752, 7.037, 19.941], ["O", 8.174, 4.093, 19.923], ["O", 5.127, 0.719, 17.977], ["O", 7.035, 6.966, 16.301], ["Mo", 0.802, 2.074, 20.168], ["O", 8.378, 4.23, 16.32], ["O", 4.454, 5.996, 19.819], ["O", 5.927, 2.921, 19.859], ["Mo", 2.927, 8.32, 17.712], ["O", 2.216, 6.466, 17.973], ["O", 3.555, 3.631, 21.613], ["Mo", 6.359, 5.029, 20.109], ["Mo", 3.179, 1.582, 17.755], ["O", 0.156, 0.111, 19.855], ["O", 4.968, 0.853, 21.632], ["O", 5.961, 4.813, 18.014], ["O", 7.586, 1.958, 18.018], ["O", 3.652, 3.545, 18.077], ["O", 2.167, 6.419, 21.609], ["O", 5.003, 8.276, 18.085], ["Mo", 4.95, 8.012, 20.192]]}, "run_times": ["r²SCAN relaxation of a bulk crystal, in our DFT code (1 atoms): 10 s on 8 vCPUs (AMD EPYC).", "r²SCAN relaxation of the bulk crystals on their common plane lattice, in our DFT code (1 atoms): 15 s on 8 vCPUs (AMD EPYC).", "search for the stack's forms with the learned potentials PET-MAD-XS and PET-MAD, 7 runs (101 to 108 atoms): 774 to 3,560 s each on 16 vCPUs (AMD EPYC, Intel Xeon).", "r²SCAN relaxation of the stack, in our DFT code, 14 runs (100 to 109 atoms): 23 to 38 s each on one H200.", "r²SCAN single point of a strained bulk crystal, in our DFT code (1 atoms): 22 s on 8 vCPUs (AMD EPYC).", "r²SCAN single point, in our DFT code, 8 runs (54 to 108 atoms): 115 to 539 s each on one H200.", "r²SCAN single point, in our DFT code (108 atoms): 499 s on one H100.", "r²SCAN relaxation of the stack, in our DFT code (108 atoms): 55 s on one H100.", "search for the weakest cut with the learned potentials PET-MAD-XS and PET-MAD, 2 runs (108 atoms): 305 to 455 s each on 16 vCPUs (AMD EPYC).", "r²SCAN relaxation of one of the parted halves, in our DFT code, 12 runs (53 to 55 atoms): 10 to 26 s each on one H200.", "r²SCAN relaxation of one of the parted halves, in our DFT code (55 atoms): 13 s on one H100.", "PBEsol relaxation of a bulk crystal, in our DFT code (1 atoms): 8 s on 16 vCPUs (AMD EPYC).", "PBEsol single point, in our DFT code, 3 runs (54 to 108 atoms): 18 to 34 s each on one H200.", "RPBE relaxation of a bulk crystal, in our DFT code (1 atoms): 10 s on 16 vCPUs (AMD EPYC).", "RPBE single point, in our DFT code, 3 runs (54 to 108 atoms): 19 to 43 s each on one H200.", "r²SCAN transmission in our DFT code, 3 runs (185 to 192 atoms): 77 to 241 s each on one H200.", "PBEsol transmission in our DFT code (192 atoms): 146 s on one H200.", "LDA transmission in our DFT code (192 atoms): 178 s on one H200.", "r²SCAN transmission in our DFT code (192 atoms): 83 s on one H100."]}